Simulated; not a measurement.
{"material": "amorphous SiO₂/largely crystalline HfO₂ with an oxide layer of 50% Tc and 50% Yb", "family": "dipole layers between amorphous silica and largely crystalline hafnia", "design": {"dopant": "Tc", "codopant": "Yb", "share": 50}, "added_cations_1e14_per_cm2": {"Tc": 3.63, "Yb": 3.63}, "method": "Learned potentials made this structure. NEP89 quenched the two films, and PET-MAD relaxed them, and then, with every mass set to 25 u, melted the middle of the stack at 5000 K, held it at 3200 K for 4.5 ps, cooled it to 1400 K in 9 ps and then to 100 K, and relaxed it. r²SCAN in VASP at 420 eV (PAW, Γ point, dipole correction) then relaxed it for up to 12 steps, towards 0.12 eV/Å. Atoms tagged 0 stayed where the potentials put them, and those tagged 2 moved as one body. A threshold shift is the vacuum step of a blank, which is the same stack with a layer of HfO₂, less this stack's. The learned potential is poor for open 4f shells, so it melted Lu in place of Yb, and only the DFT relaxation tells the two apart. There Yb is trivalent, with its 4f electrons held in the core, so their levels are left out of the gap. In trials with Tc alone, no chain of bonds joined the silica to the hafnia in 8 of 11 cells. The shift of such a cell is that of two separate faces with the oxide between them, and not of a bonded gate stack. Our DFT code has no PAW file of Eu, Gd or Yb with 4f in the core, so VASP calculated these cells. The undoped ones are our DFT code's.", "check_against_measurements": "This method missed its check: for six elements, differences between mean shifts were 0.32 V off, where 0.25 was allowed and predicting no change gives 0.44. That supports a large change's direction, and not its size. The other quantities are unchecked. No measured shift was compared for Tc. No measured shift was compared for Yb.", "limits": "There is no silicon channel, gate metal or fixed charge, and the layer was put at the interface by hand. The potentials have no explicit long-range electrostatics. PET-MAD's energies favour large dipoles more than r²SCAN's do, so it probably exaggerates differences between layers. The slab's free faces can set its gap. The melt's height is fixed by an assumed volume for each oxide, which the added thickness mostly repeats.", "note": "This is one small glass. Its step scatters from glass to glass by 0.6 to 1.2 V, depending on the layer, so only the mean of many is a prediction. A state's shares are of its weight inside VASP's PAW spheres, and another division would give other shares.", "zero_of_the_shifts": "The blank only adds HfO₂ to HfO₂, which should shift nothing, yet its vacuum step lies 0.26 ± 0.05 V from that of the stack with no layer, for an unknown cause. So the zero of these shifts is unsure by about that much, and those from the blank were mostly more negative than the measured ones.", "r2SCAN": {"vacuum_step_hafnia_less_silica_eV": -2.603, "slab_gap_eV": 0.292, "highest_filled_state_shares": {"Si": 0.0, "O": 0.94, "Hf": 0.0, "Yb": 0.06, "Tc": 0.0}, "lowest_empty_state_shares": {"Si": 0.0, "O": 0.36, "Hf": 0.04, "Yb": 0.03, "Tc": 0.58}, "threshold_shift_V": 0.201, "largest_force_left_eV_per_angstrom": 0.38, "dopants": {"Tc": {"effective_coordination_number": 4.19, "oxygen_bond_angstrom": 1.761, "share_of_its_oxygens_on_Si": 0.1, "share_of_its_oxygens_on_Hf": 0.55}, "Yb": {"effective_coordination_number": 4.54, "oxygen_bond_angstrom": 2.153, "share_of_its_oxygens_on_Si": 0.5, "share_of_its_oxygens_on_Hf": 0.5}}, "Si_O_Si_bridges": 42, "oxygens_on_one_Si": 12, "O_O_bonds": 0}, "structure_from_the_learned_potentials": {"cell_angstrom": [10.5, 10.5, 31.0], "elements": "Si O O O O O Si Si Si O O Si O O O O Si O Si O O Si Si O O O Si O O Si O O Si Si O Si O Si O O Si Si Si O O O O O Si O O O O O O O O O Si O O O Si O Si O Si O O O Si O Hf Hf Hf O O O O O O O O O O O O Hf Hf Hf O O Hf Hf Hf O Hf Hf O Hf Hf O O O O O Hf O O O Hf Hf O Hf O O O Hf O Hf O O O O O O O O Hf O O O O O O Hf Hf Hf O Hf O O O O O O O Yb Tc O Yb O O Yb O Tc O O O O Tc O O O O Tc O O Yb O O O", "tags": "1110001011101001010110000001010001111000110010010101001010110110100101012222112221122111111211222121212111221111211122122111122222122121222111221111111111111111111111111111", "positions_angstrom": [[9.355, 5.728, 11.534], [8.988, 5.361, 10.006], [3.735, 10.444, 12.394], [1.648, 9.165, 5.788], [3.771, 7.743, 5.41], [7.476, 1.032, 6.051], [2.185, 2.58, 13.656], [8.667, 5.42, 8.464], [6.493, 4.945, 12.314], [1.684, 1.011, 13.702], [4.096, 4.539, 10.385], [5.131, 8.196, 6.197], [7.948, 9.418, 9.812], [7.151, 5.95, 8.344], [3.136, 3.356, 7.353], [6.193, 4.146, 13.66], [9.757, 3.975, 6.442], [7.988, 5.545, 12.408], [4.71, 3.02, 7.325], [4.699, 2.128, 11.347], [1.628, 4.194, 9.65], [0.182, 9.459, 6.404], [2.316, 7.725, 6.106], [6.136, 0.165, 8.073], [9.752, 8.157, 6.067], [8.655, 4.036, 7.63], [6.038, 0.501, 6.514], [1.705, 8.951, 13.081], [9.465, 2.635, 5.636], [1.562, 4.408, 11.302], [4.958, 1.707, 6.387], [1.26, 6.576, 5.687], [10.224, 6.617, 6.252], [2.577, 10.192, 13.459], [3.632, 2.608, 14.329], [5.15, 3.333, 10.382], [6.505, 3.974, 10.977], [5.891, 5.716, 7.355], [1.317, 1.88, 8.655], [0.708, 3.971, 7.159], [6.712, 0.001, 9.576], [3.928, 5.974, 11.13], [0.189, 0.71, 8.814], [9.818, 6.382, 7.823], [5.524, 10.23, 10.642], [0.458, 9.828, 7.98], [9.933, 0.17, 5.688], [7.618, 1.182, 10.359], [9.016, 1.282, 6.404], [2.104, 3.103, 12.111], [6.062, 6.858, 6.181], [10.246, 0.369, 10.333], [9.345, 1.273, 8.025], [4.539, 5.926, 8.247], [3.733, 7.288, 10.143], [2.402, 7.455, 7.716], [3.593, 6.988, 14.363], [9.585, 5.311, 5.514], [8.716, 0.017, 10.824], [2.446, 5.723, 11.767], [4.741, 8.423, 7.768], [9.399, 9.263, 15.038], [5.082, 0.666, 11.905], [5.104, 2.772, 8.87], [7.103, 0.167, 17.24], [5.697, 9.625, 5.691], [1.774, 3.389, 8.224], [0.048, 4.643, 11.825], [5.662, 4.224, 6.756], [5.281, 6.086, 12.044], [3.788, 7.325, 8.523], [0.041, 2.113, 16.511], [4.375, 4.504, 25.15], [7.875, 9.756, 25.168], [6.125, 1.84, 24.053], [7.875, 0.724, 23.776], [8.177, 4.959, 20.512], [2.467, 3.706, 19.947], [6.127, 8.462, 25.538], [4.376, 3.251, 23.565], [7.879, 8.506, 23.583], [9.713, 7.489, 21.773], [4.27, 5.353, 20.007], [6.123, 5.651, 25.583], [6.122, 0.405, 25.589], [0.747, 7.93, 16.53], [10.302, 5.085, 15.77], [0.544, 6.147, 17.264], [6.232, 5.972, 20.223], [7.981, 8.952, 21.517], [3.735, 10.063, 20.775], [4.375, 0.724, 23.768], [9.552, 6.379, 19.994], [0.949, 3.066, 21.38], [4.374, 9.758, 25.165], [0.875, 0.725, 23.769], [0.875, 4.505, 25.156], [7.704, 3.241, 21.481], [4.377, 8.503, 23.582], [8.146, 4.028, 18.289], [7.874, 4.504, 25.154], [0.404, 4.989, 20.953], [2.625, 0.408, 25.586], [9.142, 2.504, 14.156], [6.06, 1.976, 21.816], [7.936, 2.484, 19.57], [2.627, 7.094, 24.062], [9.622, 3.212, 25.529], [9.513, 2.346, 21.931], [4.728, 3.607, 17.259], [5.562, 0.725, 20.208], [2.304, 5.769, 20.492], [9.628, 8.464, 25.539], [9.421, 0.736, 19.718], [9.931, 4.838, 18.506], [5.892, 9.693, 21.768], [7.876, 5.979, 23.77], [9.624, 1.842, 24.057], [2.363, 4.971, 17.792], [9.626, 7.095, 24.064], [2.627, 5.652, 25.583], [5.878, 7.226, 21.983], [2.677, 2.097, 21.981], [2.719, 4.818, 22.155], [1.017, 7.121, 19.614], [2.626, 3.212, 25.521], [0.87, 3.252, 23.572], [9.626, 0.407, 25.59], [2.625, 1.841, 24.052], [7.874, 3.252, 23.568], [4.546, 2.486, 19.645], [9.625, 5.652, 25.584], [0.877, 5.977, 23.769], [9.339, 7.152, 17.99], [0.875, 8.502, 23.582], [9.583, 8.962, 17.149], [0.875, 9.759, 25.164], [6.126, 7.094, 24.062], [6.124, 3.21, 25.522], [4.16, 3.564, 21.464], [6.032, 4.491, 21.618], [0.482, 1.884, 19.863], [4.376, 5.977, 23.765], [2.625, 8.464, 25.536], [7.431, 9.18, 16.66], [6.778, 1.025, 15.86], [6.065, 0.847, 13.203], [0.834, 8.83, 21.098], [4.516, 8.518, 21.37], [2.515, 2.187, 17.586], [10.221, 8.685, 13.177], [10.389, 9.577, 19.015], [1.096, 3.434, 14.504], [5.631, 2.494, 14.655], [5.885, 0.356, 18.278], [4.381, 8.261, 15.089], [9.865, 7.189, 11.869], [2.796, 7.603, 21.709], [3.418, 9.783, 14.892], [4.578, 7.916, 16.71], [3.331, 3.47, 18.228], [6.68, 5.267, 18.414], [7.513, 0.029, 20.317], [8.766, 10.096, 12.385], [9.678, 10.075, 21.478], [9.951, 3.258, 15.436], [8.335, 3.552, 16.375], [8.635, 0.492, 17.776], [7.509, 10.053, 14.425], [5.914, 8.514, 14.306], [7.725, 7.525, 20.135], [4.848, 7.843, 19.841]]}, "structure_after_r2SCAN": {"cell_angstrom": [10.5, 10.5, 31.0], "elements": "Si O O O O O Si Si Si O O Si O O O O Si O Si O O Si Si O O O Si O O Si O O Si Si O Si O Si O O Si Si Si O O O O O Si O O O O O O O O O Si O O O Si O Si O Si O O O Si O Hf Hf Hf O O O O O O O O O O O O Hf Hf Hf O O Hf Hf Hf O Hf Hf O Hf Hf O O O O O Hf O O O Hf Hf O Hf O O O Hf O Hf O O O O O O O O Hf O O O O O O Hf Hf Hf O Hf O O O O O O O Yb Tc O Yb O O Yb O Tc O O O O Tc O O O O Tc O O Yb O O O", "tags": "1110001011101001010110000001010001111000110010010101001010110110100101012222112221122111111211222121212111221111211122122111122222122121222111221111111111111111111111111111", "positions_angstrom": [[9.302, 5.751, 11.536], [8.976, 5.394, 10.01], [3.65, 10.423, 12.338], [1.648, 9.165, 5.788], [3.771, 7.743, 5.41], [7.476, 1.032, 6.051], [2.071, 2.547, 13.59], [8.667, 5.42, 8.464], [6.423, 4.982, 12.264], [1.574, 0.981, 13.625], [4.035, 4.555, 10.359], [5.131, 8.196, 6.197], [7.913, 9.352, 9.763], [7.151, 5.95, 8.344], [3.136, 3.356, 7.353], [6.042, 4.228, 13.604], [9.757, 3.975, 6.442], [7.929, 5.539, 12.393], [4.71, 3.02, 7.325], [4.544, 2.132, 11.268], [1.574, 4.216, 9.636], [0.182, 9.459, 6.404], [2.316, 7.725, 6.106], [6.136, 0.165, 8.073], [9.752, 8.157, 6.067], [8.655, 4.036, 7.63], [6.038, 0.501, 6.514], [1.6, 8.912, 12.983], [9.465, 2.635, 5.636], [1.494, 4.43, 11.272], [4.958, 1.707, 6.387], [1.26, 6.576, 5.687], [10.224, 6.617, 6.252], [2.459, 10.164, 13.357], [3.505, 2.605, 14.272], [5.08, 3.346, 10.36], [6.437, 3.96, 10.973], [5.891, 5.716, 7.355], [1.317, 1.88, 8.655], [0.708, 3.971, 7.159], [6.696, -0.04, 9.558], [3.872, 5.991, 11.1], [0.189, 0.71, 8.814], [9.818, 6.382, 7.823], [5.457, 10.218, 10.582], [0.458, 9.828, 7.98], [9.933, 0.17, 5.688], [7.605, 1.11, 10.371], [9.016, 1.282, 6.404], [1.997, 3.106, 12.074], [6.062, 6.858, 6.181], [10.227, 0.329, 10.325], [9.345, 1.273, 8.025], [4.539, 5.926, 8.247], [3.697, 7.315, 10.138], [2.402, 7.455, 7.716], [3.394, 6.845, 14.348], [9.585, 5.311, 5.514], [8.706, -0.076, 10.783], [2.399, 5.727, 11.749], [4.741, 8.423, 7.768], [9.133, 9.61, 14.952], [4.96, 0.676, 11.794], [5.104, 2.772, 8.87], [6.684, 0.004, 16.977], [5.697, 9.625, 5.691], [1.774, 3.389, 8.224], [-0.002, 4.678, 11.852], [5.662, 4.224, 6.756], [5.239, 6.134, 11.983], [3.788, 7.325, 8.523], [-0.472, 2.039, 16.214], [3.813, 4.483, 24.706], [7.313, 9.736, 24.724], [5.562, 1.819, 23.609], [7.313, 0.704, 23.331], [7.637, 4.947, 20.139], [1.941, 3.598, 19.55], [5.564, 8.441, 25.093], [3.814, 3.23, 23.121], [7.316, 8.485, 23.138], [9.156, 7.436, 21.345], [3.764, 5.201, 19.456], [5.56, 5.631, 25.138], [5.559, 0.385, 25.145], [0.239, 7.85, 16.023], [9.844, 5.026, 15.416], [0.054, 6.14, 16.904], [5.697, 5.923, 19.713], [7.47, 8.908, 21.11], [3.268, 9.969, 20.366], [3.813, 0.703, 23.324], [9.007, 6.315, 19.571], [0.419, 3.042, 20.951], [3.812, 9.738, 24.721], [0.312, 0.704, 23.324], [0.312, 4.485, 24.711], [7.147, 3.235, 21.037], [3.815, 8.483, 23.137], [7.659, 3.934, 17.79], [7.311, 4.483, 24.709], [-0.113, 4.944, 20.486], [2.063, 0.387, 25.142], [8.952, 2.514, 13.739], [5.494, 1.968, 21.416], [7.414, 2.467, 19.17], [2.064, 7.073, 23.618], [9.059, 3.191, 25.084], [8.96, 2.275, 21.47], [4.324, 3.645, 16.891], [5.08, 0.671, 19.843], [1.78, 5.657, 19.953], [9.066, 8.444, 25.094], [8.929, 0.754, 19.454], [9.383, 4.801, 18.079], [5.38, 9.584, 21.302], [7.313, 5.959, 23.326], [9.062, 1.822, 23.613], [1.888, 5.033, 17.501], [9.064, 7.074, 23.619], [2.064, 5.632, 25.139], [5.26, 7.166, 21.524], [2.132, 2.047, 21.556], [2.212, 4.808, 21.674], [0.516, 7.057, 19.18], [2.064, 3.192, 25.076], [0.308, 3.231, 23.127], [9.064, 0.387, 25.146], [2.063, 1.82, 23.607], [7.312, 3.232, 23.124], [4.058, 2.428, 19.219], [9.062, 5.632, 25.139], [0.314, 5.956, 23.325], [8.92, 7.152, 17.657], [0.313, 8.482, 23.137], [9.187, 9.019, 16.875], [0.313, 9.738, 24.72], [5.563, 7.074, 23.617], [5.562, 3.189, 25.078], [3.626, 3.508, 21.028], [5.475, 4.473, 21.151], [-0.034, 1.908, 19.42], [3.814, 5.956, 23.32], [2.063, 8.444, 25.091], [7.115, 9.026, 16.445], [6.381, 0.844, 15.628], [5.97, 0.924, 13.051], [0.27, 8.766, 20.686], [3.937, 8.414, 20.953], [2.113, 2.302, 17.151], [10.158, 8.603, 13.337], [9.978, 9.573, 18.765], [0.92, 3.356, 14.451], [5.524, 2.546, 14.557], [5.433, 0.162, 17.986], [4.2, 8.155, 14.976], [9.78, 7.208, 11.934], [2.285, 7.517, 21.281], [3.249, 9.685, 14.808], [4.498, 7.833, 16.58], [2.935, 3.538, 17.865], [6.251, 5.243, 17.967], [7.02, 0.077, 20.054], [8.693, 9.934, 12.328], [9.158, 10.021, 21.152], [9.673, 3.212, 15.074], [7.842, 3.422, 15.925], [8.164, 0.421, 17.575], [7.241, 10.009, 14.118], [5.668, 8.408, 14.084], [7.159, 7.492, 19.737], [4.261, 7.725, 19.409]]}, "run_times": ["melt and quench of 2 cells with the learned potential PET-MAD, 64 runs (172 atoms): 3,918 to 6,129 s each on 4 vCPUs (AMD EPYC).", "r²SCAN relaxation in VASP, 125 runs (172 atoms): 1,512 to 23,569 s each on 16 vCPUs (AMD EPYC, Intel Xeon).", "HSE06 single point in VASP, 4 runs (172 atoms): 1,584 to 2,868 s each on 16 vCPUs (AMD EPYC).", "r²SCAN relaxation in VASP, with no result as it passed its time limit, 2 runs: 24,004 s each on 16 vCPUs (AMD EPYC)."]}